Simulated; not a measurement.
{"fragment": "CH3CHOH", "formula": "C2H5O", "covered_by": "acac*, 3 in the cell, or 1.9 a nm²", "abbreviations": {"acac": "acetylacetonate, C5H7O2"}, "face": "Rh(111)", "about": "Part of a network of reactions for the thermal atomic layer deposition of Rh on itself. The slab was cut from the crystal at rev-vdW-DF2's lattice (a = 3.811 Å), and is 6.6 Å thick, with its lowest 50% of atoms held. In rev-vdW-DF2's tests of this slab with Cl, CO and an adatom, a finer k-mesh than the energies' moved an energy of adsorption by up to 0.01 eV (0.6%), a wider cell (where the site was the same) by 0.04 eV (2.1%), and more held layers by 0.06 eV (3.0%), where the percentages are of those energies' mean size. The clean slab has no moment in rev-vdW-DF2, but r²SCAN+rVV10 has a magnetic state that is 3 meV an atom lower, which isn't used.", "method": "Plane-wave PAW DFT in our DFT code. rev-vdW-DF2 made the structures and vibrations, from starts that learned potentials proposed, and r²SCAN+rVV10, optB88-vdW and RPBE are single points on those structures. optB88-vdW is close kin to rev-vdW-DF2, so their agreement shows little. RPBE has no dispersion, so it binds large fragments too weakly, to the slab and to each other. A star marks what is adsorbed. Energies are electronic, with no zero-point energy unless they say so. PET-MAD ran with D3 dispersion. The slab is Rh100, with its lowest 50 atoms held, in a cell of 1.57 nm² by 25 Å, with a dipole correction. Its k-mesh is 2×2 shifted for structures and 3×3 for energies, which are extrapolated from a Gaussian smearing of 0.2 eV. Each energy had a search for lower electronic states. rev-vdW-DF2's also tested for a magnet, and the other methods have spin only where it found one. In a bond or a structure the slab's atoms are marked (s) and the layer's (l), and z is from the slab's highest atom under the layer alone. Atoms count as bonded within 1.22 times the sum of their covalent radii plus 0.1 Å, and hollows of different stacking aren't told apart. Wavenumbers are with the slab held still, so by the reduced mass the stretch of a bond to one of its atoms is too low, by up to about half where that atom is much the lighter. The layer is held still too, so the stretch of a heavy atom's bond to one of its light atoms can be several times too low. The layer's copies are spectators, and whatever the equation names is added to them. Every structure has that same count, which stay whole on the slab but are arranged anew, and its energy is taken against the layer alone, as its own search arranged it, which needn't be the lowest way. What is added can squeeze the spectators into the rest of a small cell, which can cost more than on a wide face at this coverage. Only a metal atom that is added, bare or in a complex, may bond to spectators, and not if one of its ligands is their like. Any other bond to one counts as another species, and so as another step. Whether such a layer would form, or last at a process's temperature, isn't tested here.", "the_layer_alone_in_rev-vdW-DF2": {"copies_by_their_bonds": {"C to 1 Rh (×3); O to 1 Rh; O to 2 Rh": 3}}, "known_errors": ["Against 9 binding energies of H, O and small molecules on Ru, Rh and Ir, derived from measurements, the mean absolute error was 0.33 eV (29% of the mean size) in rev-vdW-DF2, 0.49 (43%) in r²SCAN+rVV10, 0.33 (29%) in optB88-vdW and 0.29 (25%) in RPBE. In rev-vdW-DF2, all of them were too strong. RPBE's error is mostly that of NH₃ and two alkanes, which it binds too weakly or not at all. In rev-vdW-DF2, 7 differences between them of over 0.2 eV (0.61 on average) were 25% off, and 100% had the right sign. So rev-vdW-DF2 missed our pass mark (0.2 eV and 25%, with differences under 50% off and 85% right in sign). Trends between faces are barely tested. No measured case had a halogen, a precursor or a large ligand, or was on Mo or a compound.", "That check is of clean faces. Among spectators only two values were checked, water's binding among O on Ru and CO's barrier to burning among O on Rh (with 0.44 of a layer, against the measured 0.5), and the mean absolute error was 0.18 eV (20% of the mean size) in rev-vdW-DF2, 0.33 (37%) in r²SCAN+rVV10, 0.18 (21%) in optB88-vdW and 0.27 (30%) in RPBE. These are too few for a pass.", "A lower arrangement may exist. A fragment that is no step's reactant has seldom had such a start.", "Of 161 random states and tops on covered faces, a search twice as long from another seed found one lower by over 0.1 eV for 29 (18%), by 1.12 eV at most, and only a higher one for 25. It found one for 1 of the 2 that had none.", "In 14 random cases with no spin in the narrower cells, VASP's r²SCAN+rVV10 gave the saddles' heights over their two ends within 0.008 eV of this program's on average (1.0% of their mean size), and 0.04 eV at worst."], "search": "The learned potential PET-MAD relaxed 73 starts, and then 48 changes to the lowest. Some were set aside, as it bonded to a spectator (17 starts); a spectator broke up (4 starts). Another learned potential relaxed the lowest again. DFT relaxed 4 of the proposed structures.", "reaction": "2 CH4(g) + H2O(g) → CH3CHOH* + 2.5 H2(g)", "its_energy_eV": {"covered": {"rev-vdW-DF2": 1.39, "r²SCAN+rVV10": 1.45, "optB88-vdW": 1.32, "RPBE": 2.88, "range": "1.56 eV, 89% of their mean size (0.13 eV without RPBE)", "signs": "agree"}, "clean": {"rev-vdW-DF2": 1.3, "r²SCAN+rVV10": 1.3, "optB88-vdW": 1.25, "RPBE": 2.47}}, "rise_from_the_clean_face_eV": {"rev-vdW-DF2": 0.1, "r²SCAN+rVV10": 0.15, "optB88-vdW": 0.07, "RPBE": 0.41, "range": "0.34 eV, 186% of their mean size (0.08 eV without RPBE)", "signs": "agree"}, "in_rev-vdW-DF2": {"bonded": "C to 1 Rh; O to 1 Rh", "bonded_on_the_clean_face": "C to 1 Rh; O to 1 Rh", "bonds_to_the_slab_Å": {"C5–Rh(s)": [2.09], "O7–Rh(s)": [2.2]}, "own_bonds_Å": {"C1–H2": 1.1, "C1–H3": 1.1, "C1–H4": 1.11, "C1–C5": 1.51, "C5–H6": 1.1, "C5–O7": 1.45, "O7–H8": 1.01}, "bader_charge_e": -0.05, "bader_charges_e": {"C1": 0.03, "H2": 0.01, "H3": 0.01, "H4": 0.0, "C5": 0.32, "H6": 0.01, "O7": -1.03, "H8": 0.61}, "work_function_eV": {"the_layer_alone": 4.37, "with_it": 4.29}, "wavenumbers_cm-1": "96 136 194 218 248 307 435 489 784 879 897 996 1041 1100 1281 1333 1372 1406 1415 2897 2941 2960 2970 3005", "to_the_nearest_spectators_Å": ["H8–O(l) 1.75", "H6–H(l) 2.07", "O7–H(l) 2.43"], "structure_Å": "C1 0.00 0.00 2.87; H2 0.71 -0.75 2.50; H3 0.53 0.96 2.91; H4 -0.32 -0.28 3.89; C5 -1.20 0.12 1.96; H6 -1.87 0.93 2.29; O7 -1.97 -1.11 1.98; H8 -2.96 -0.91 2.09; Rh(s) -0.67 0.57 -0.01; Rh(s) -1.97 -1.73 -0.14; O(l) -4.69 -0.85 1.87; H(l) -1.68 2.96 2.63; H(l) -1.23 -3.21 2.94"}, "notes": ["Some of the clean face's values are from a cell of another width."], "run_times": ["a search for a fragment's layers with the learned potential PET-MAD (226 atoms): 5,466 s on 16 vCPUs (AMD EPYC).", "anneals by molecular dynamics, and relaxations with a learned potential, and not DFT (142 atoms): 129 s on one shared H100.", "relaxations with a learned potential, and not DFT, 2 runs (142 to 150 atoms): 2 s each on one shared H100.", "rev-vdW-DF2 relaxation of a slab in our DFT code, 8 runs (142 to 150 atoms): 173 to 552 s each on 16 vCPUs (AMD EPYC, Intel Xeon).", "a run of our DFT code that needed more memory (142 atoms): 953 s on 16 vCPUs (AMD EPYC).", "rev-vdW-DF2 single point on a slab in our DFT code, with a search for lower electronic states (142 atoms): 484 s on 32 vCPUs (AMD EPYC).", "a search for a fragment's poses with the learned potential PET-MAD (108 atoms): 732 s on 16 vCPUs (AMD EPYC).", "a search for a fragment's poses among spectators with the learned potential PET-MAD (150 atoms): 1,463 s on 16 vCPUs (Intel Xeon).", "rev-vdW-DF2 single point on a slab in our DFT code, with a search for lower electronic states, 3 runs (142 to 150 atoms): 87 to 978 s each on 16 vCPUs (AMD EPYC).", "r²SCAN+rVV10 single point on a slab in our DFT code, with a search for lower electronic states, 2 runs (142 to 150 atoms): 485 to 516 s each on 16 vCPUs (AMD EPYC).", "optB88-vdW single point on a slab in our DFT code, with a search for lower electronic states, 2 runs (142 to 150 atoms): 153 to 249 s each on 16 vCPUs (AMD EPYC, Intel Xeon).", "RPBE single point on a slab in our DFT code, with a search for lower electronic states, 2 runs (142 to 150 atoms): 102 to 143 s each on 16 vCPUs (AMD EPYC).", "rev-vdW-DF2 force constants of an adsorbate by finite differences in our DFT code, 2 runs (150 atoms): 962 to 1,116 s each on 16 vCPUs (AMD EPYC)."]}